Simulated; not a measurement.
{"formula": "LaTe3", "space_group": "Cmcm", "property": "relaxed structure and ground state", "method": {"name": "r²SCANh", "program": "dft", "in_general": "The crystal is relaxed with density functional theory in a plane-wave PAW code, using r²SCANh, a hybrid of r²SCAN with a tenth of exact exchange, with spin. DFT starts from a learned potential's guess (PET-MAD or PET-OMat) where that lies near the starting structure, and from the starting structure too where the guess goes far. A few collinear magnetic orders are tried wherever a moment survives, and the relaxation keeps the starting symmetry unless such an order lowers it. All this is at 0 K, for perfectly ordered crystals, without zero-point energy, spin–orbit coupling, a Hubbard U or long-range dispersion forces. Here r²SCAN relaxes each crystal first and searches its magnetic orders. r²SCANh then relaxes it again on a coarser k-mesh, and its energy is corrected to the usual mesh by the change that r²SCAN shows between the two. That leaves an error of about 2 meV per atom in an insulator, and up to 20 in a metal. Where both functionals give a crystal no moments and a gap of over 0.15 eV, and r²SCAN shows that the coarser mesh displaces its structure, that is corrected in the same way."}, "notes": ["r²SCANh began from r²SCAN's result, and ran on a coarser k-mesh. Its energy is corrected to the usual mesh by the change that r²SCAN shows between the two, which in a metal leaves it uncertain by 5 to 20 meV per atom."], "structure": {"cell": {"a": 4.446, "b": 27.066, "c": 4.416}, "sites": [["La", "4c", 0, 0.1703, 0.25], ["Te", "4c", 0, 0.2951, 0.25], ["Te", "4c", 0, 0.5742, 0.25], ["Te", "4c", 0, 0.9264, 0.25]], "relaxed_in": "r²SCANh", "starting_structure": "a calculated one from the Materials Project", "before_relaxation": {"space_group": "Cmcm", "cell": {"a": 4.428, "b": 27.172, "c": 4.431}, "sites": [["La", "4c", 0, 0.1705, 0.25], ["Te", "4c", 0, 0.295, 0.25], ["Te", "4c", 0, 0.5734, 0.25], ["Te", "4c", 0, 0.9265, 0.25]]}}, "values": {"volume_Å3_per_atom": 33.21, "density_g_per_cm3": 6.52, "formation_energy_eV_per_atom": -1.276, "band_gap_eV": 0.0, "magnetic_order": "none"}, "notes_on_the_results": {"notes": ["Relaxed LaTe₃: space group Cmcm, 8 atoms in the primitive cell, 33.21 Å³ per atom, 6.52 g/cm³", "Neighbours: La has 9 Te (4 at 3.27, 1 at 3.38 and 4 at 3.42 Å). Te1 has 5 La (4 at 3.27 and 1 at 3.38 Å). Te2 has 4 Te at 3.13 Å and 2 La at 3.42 Å. Te3 has 4 Te at 3.13 Å and 2 La at 3.42 Å.", "The strongest bonds, judged by their lengths, form layers, and the shortest contact between those is Te–Te at 4.56 Å.", "Formation energy: −1.276 eV per atom, from double hcp La (space group P6_3/mmc) and trigonal Te (space group P3_121).", "Magnetism: no moments. No lower state with moments came from a search in r²SCAN.", "r²SCAN had relaxed the crystal to 33.36 Å³ per atom.", "Band gap (r²SCANh): none, so it is a metal."]}, "run_times": {"this_calculation": ["r²SCAN single point, 6 runs (8 atoms): from 6 s (60 k-points) to 23 s (120 k-points, spin-polarised, light settings) on 4 vCPUs, summing to 83 s.", "r²SCAN relaxation, 2 runs (8 atoms): 16 s (144 k-points, 8 steps) and 24 s (495 k-points, 7 steps) on 16 vCPUs.", "r²SCANh relaxation (8 atoms, 60 k-points, 5 steps): 11 min on 16 vCPUs (Intel Xeon).", "Together these used 3.2 vCPU-hours."]}}